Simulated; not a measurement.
{"formula": "Ni2RhCu", "space_group": "I4/mmm", "property": "magnetic ground state among collinear orders", "method": {"name": "r²SCAN", "program": "dft", "known_error": "On metals of V to Ni other than oxides and halides in our tests, it told rightly whether a magnet has a net moment or is an antiferromagnet in 82 of 96, made strong magnets' net moments 14% too large on average, and gave moments to 13 of 22 that have no magnetic order. Its competing phases and elements may have used any of our builds. Put on one zero, their energies agreed within 0.13 meV per atom in nine of ten, but about one magnetic run in fifty ended in another state."}, "notes": ["The moments are spins alone, and a site's is that within a sphere whose radius is about 0.4 of its atom's shortest bond.", "Moments that are too large can reverse the polarisation's sign, as they do in iron.", "In our tests r²SCAN made most magnetic metals' net moments too large, a few by over half. A weak moment can be several times too large, and even a large one may not be real."], "caution": "Some of these results are doubtful; see the notes after them.", "values": {"magnetic_order": "ferromagnetic", "kind_of_order_is_decided_in_this_method": true, "net_moment_μB_per_formula_unit": 2.27, "magnetisation_T": 0.57, "site_moments_μB": {"Ni": 0.79, "Rh": 0.76, "Cu": 0.1}, "spin_polarisation_at_fermi_level_percent": -57, "list_of_orders": [{"order": "parallel spins", "energy_meV_per_magnetic_atom": 0}, {"order": "spins opposed in 1/4 of the Ni–Ni pairs at 2.54 Å and half at 3.60 Å (0.4 μB on Rh)", "energy_meV_per_magnetic_atom": 57}, {"order": "spins opposed in none of the Ni–Ni pairs at 2.54 Å and 1/3 at 3.60 Å (0.5 μB on Ni and no moment on Rh)", "energy_meV_per_magnetic_atom": 66}, {"order": "spins opposed in half of the Ni–Ni pairs at 2.54 Å and half at 3.60 Å (0.6 μB on Ni and 0.4 μB on Rh)", "energy_meV_per_magnetic_atom": 72}]}, "structure": {"cell": {"a": 3.598, "c": 7.221}, "sites": [["Ni", "4d", 0, 0.5, 0.25], ["Rh", "2a", 0, 0, 0], ["Cu", "2b", 0, 0, 0.5]], "relaxed_in": "r²SCAN", "starting_structure": "a calculated one from the Alexandria database"}, "ground_state": {"method": "r²SCAN", "program": "dft", "energy_above_hull_meV_per_atom": 39}, "notes_on_the_results": {"notes": ["By their coarse meshes of k-points, the list's energies can be several meV off.", "The polarisation is averaged over about 0.1 eV, and is negative since it favours the minority spin.", "This is the lowest state found from 11 collinear starts. The list's distances and energies, per Ni or Rh atom, are from rougher runs with fewer k-points, on the structure relaxed from parallel spins. With the two compared states relaxed and with the full k-points, the best other state of short period (spins opposed in none of the pairs at 2.54 Å and 1/3 at 3.60 Å) lies 64 meV per Ni or Rh atom higher. An order that turns over less often, as with two layers up and two down, or unevenly, as with one spin in four, lies closer to parallel spins, at +57 meV per Ni or Rh atom in the rougher runs, but isn't counted as the best other state. The list leaves out further states, from +72 up.", "The ground state leaves out spin–orbit coupling, which is strong on Rh, and can change or remove the moments, and with them the order and any gap."]}}